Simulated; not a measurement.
{"formula": "V2O5", "space_group": "Pmmn", "property": "shifts of the vibrations at Γ with pressure", "method": {"name": "harmonic modes at Γ, from force constants by displacements in r²SCAN+rVV10, in cells with 2% less and more volume, with the shape and atoms relaxed", "program": "The DFT code, with our own scripts for the modes and their slopes", "known_error": "In our tests on 14 insulators without moments, half of 62 measured slopes, all under 10 cm⁻¹ per GPa, were met within 0.4, and nine in ten within 1.1."}, "notes": ["A Grüneisen parameter is −d ln ν/d ln V, and a slope is that times the frequency over the bulk modulus, both at zero pressure and 0 K.", "In our tests, two codes' Grüneisen parameters differed by up to 0.15 for lines above 170 cm⁻¹, and mostly by up to 0.4 for those from 90 to 150, and none under 90 was compared. For a line near 90 cm⁻¹ that pressure softens fast, they were −5.9 and −4.4.", "Polar modes are taken at their transverse frequencies.", "The remaining notes are on the crystal's structure and ground state.", "A real form can lie above another if it is made at high pressure or temperature. DFT can also misrank two forms, as r²SCAN puts rutile above anatase, and hcp Co above bcc.", "In our tests on thirteen oxides of pentavalent V, the gap in r²SCAN was from 13% narrower than the measured one to 30% wider, and more often wider."], "caution": "The crystal's structure or ground state is in some doubt; see the notes after the results.", "structure": {"origin_choice": 2, "cell": {"a": 3.535, "b": 11.564, "c": 4.222}, "sites": [["V", "4e", 0.25, 0.1018, 0.1118], ["O", "2a", 0.25, 0.25, 1.0064], ["O", "4e", 0.25, 0.1032, 0.4852], ["O", "4e", 0.25, 0.5687, 0.9962]], "relaxed_in": "r²SCAN+rVV10", "starting_structure": "a measured one from the Crystallography Open Database"}, "values": {"highest_mode_slope_cm-1_per_GPa": -10.0, "highest_mode_gruneisen_parameter": -0.47, "least_gruneisen_parameter_of_modes_from_50_cm-1": -1.0, "modes": [{"frequency_cm-1": 64, "symmetry": "Au", "allowed_in": "neither Raman nor infrared", "gruneisen_parameter": -1.0, "slope_cm-1_per_GPa": -1.3, "kinetic_energy_and_motion": "V 62%, O 38%"}, {"frequency_cm-1": 84, "symmetry": "B2u", "allowed_in": "infrared", "gruneisen_parameter": 2.6, "slope_cm-1_per_GPa": 4.5, "kinetic_energy_and_motion": "V 55%, O 45%"}, {"frequency_cm-1": 115, "symmetry": "Ag", "allowed_in": "Raman", "gruneisen_parameter": 1.9, "slope_cm-1_per_GPa": 4.5, "kinetic_energy_and_motion": "O 51%, V 49%"}, {"frequency_cm-1": 153, "symmetry": "B1g", "allowed_in": "Raman", "gruneisen_parameter": 0.5, "slope_cm-1_per_GPa": 1.6, "kinetic_energy_and_motion": "V 69%, O 31%"}, {"frequency_cm-1": 153, "symmetry": "B3g", "allowed_in": "Raman", "gruneisen_parameter": 1.4, "slope_cm-1_per_GPa": 4.3, "kinetic_energy_and_motion": "V 62%, O 38%"}, {"frequency_cm-1": 155, "symmetry": "B2g", "allowed_in": "Raman", "gruneisen_parameter": 0.5, "slope_cm-1_per_GPa": 1.7, "kinetic_energy_and_motion": "V 69%, O 31%"}, {"frequency_cm-1": 162, "symmetry": "B1u", "allowed_in": "infrared", "gruneisen_parameter": 3.1, "slope_cm-1_per_GPa": 10.6, "kinetic_energy_and_motion": "O 83%, V 17%"}, {"frequency_cm-1": 206, "symmetry": "B3g", "allowed_in": "Raman", "gruneisen_parameter": 0.56, "slope_cm-1_per_GPa": 2.4, "kinetic_energy_and_motion": "O 64%, V 36%"}, {"frequency_cm-1": 210, "symmetry": "Ag", "allowed_in": "Raman", "gruneisen_parameter": 1.51, "slope_cm-1_per_GPa": 6.6, "kinetic_energy_and_motion": "O 87%"}, {"frequency_cm-1": 214, "symmetry": "B3u", "allowed_in": "infrared", "gruneisen_parameter": -0.51, "slope_cm-1_per_GPa": -2.2, "kinetic_energy_and_motion": "O 98%"}, {"frequency_cm-1": 227, "symmetry": "B2g", "allowed_in": "Raman", "gruneisen_parameter": -0.98, "slope_cm-1_per_GPa": -4.6, "kinetic_energy_and_motion": "O 99%"}, {"frequency_cm-1": 283, "symmetry": "B2u", "allowed_in": "infrared", "gruneisen_parameter": 1.15, "slope_cm-1_per_GPa": 6.8, "kinetic_energy_and_motion": "O 91%"}, {"frequency_cm-1": 287, "symmetry": "Au", "allowed_in": "neither Raman nor infrared", "gruneisen_parameter": 0.59, "slope_cm-1_per_GPa": 3.5, "kinetic_energy_and_motion": "O 77%, V 23%"}, {"frequency_cm-1": 295, "symmetry": "B3u", "allowed_in": "infrared", "gruneisen_parameter": 0.31, "slope_cm-1_per_GPa": 1.9, "kinetic_energy_and_motion": "O 72%, V 28%"}, {"frequency_cm-1": 298, "symmetry": "B1g", "allowed_in": "Raman", "gruneisen_parameter": 0.22, "slope_cm-1_per_GPa": 1.4, "kinetic_energy_and_motion": "O 72%, V 28%"}, {"frequency_cm-1": 299, "symmetry": "B2g", "allowed_in": "Raman", "gruneisen_parameter": 0.25, "slope_cm-1_per_GPa": 1.6, "kinetic_energy_and_motion": "O 73%, V 27%"}, {"frequency_cm-1": 308, "symmetry": "B1u", "allowed_in": "infrared", "gruneisen_parameter": 0.74, "slope_cm-1_per_GPa": 4.7, "kinetic_energy_and_motion": "O 77%, V 23%"}, {"frequency_cm-1": 320, "symmetry": "Ag", "allowed_in": "Raman", "gruneisen_parameter": 0.74, "slope_cm-1_per_GPa": 5.0, "kinetic_energy_and_motion": "O 93%"}, {"frequency_cm-1": 327, "symmetry": "B3g", "allowed_in": "Raman", "gruneisen_parameter": 0.82, "slope_cm-1_per_GPa": 5.6, "kinetic_energy_and_motion": "O 86%"}, {"frequency_cm-1": 337, "symmetry": "B2u", "allowed_in": "infrared", "gruneisen_parameter": -0.91, "slope_cm-1_per_GPa": -6.4, "kinetic_energy_and_motion": "O 64%, V 36%"}, {"frequency_cm-1": 364, "symmetry": "B3g", "allowed_in": "Raman", "gruneisen_parameter": 0.09, "slope_cm-1_per_GPa": 0.7, "kinetic_energy_and_motion": "O 52%, V 48%"}, {"frequency_cm-1": 366, "symmetry": "B1u", "allowed_in": "infrared", "gruneisen_parameter": -0.07, "slope_cm-1_per_GPa": -0.6, "kinetic_energy_and_motion": "O 97%"}, {"frequency_cm-1": 411, "symmetry": "Ag", "allowed_in": "Raman", "gruneisen_parameter": -0.15, "slope_cm-1_per_GPa": -1.3, "kinetic_energy_and_motion": "O 77%, V 23%"}, {"frequency_cm-1": 432, "symmetry": "B2u", "allowed_in": "infrared", "gruneisen_parameter": 0.17, "slope_cm-1_per_GPa": 1.5, "kinetic_energy_and_motion": "O 83%, V 17%"}, {"frequency_cm-1": 479, "symmetry": "Ag", "allowed_in": "Raman", "gruneisen_parameter": -0.17, "slope_cm-1_per_GPa": -1.7, "kinetic_energy_and_motion": "O 55%, V 45%"}, {"frequency_cm-1": 481, "symmetry": "B1u", "allowed_in": "infrared", "gruneisen_parameter": -0.23, "slope_cm-1_per_GPa": -2.3, "kinetic_energy_and_motion": "O 69%, V 31%"}, {"frequency_cm-1": 494, "symmetry": "Au", "allowed_in": "neither Raman nor infrared", "gruneisen_parameter": 0.43, "slope_cm-1_per_GPa": 4.4, "kinetic_energy_and_motion": "O 85%, V 15%; stretches V–O"}, {"frequency_cm-1": 499, "symmetry": "B3u", "allowed_in": "infrared", "gruneisen_parameter": 0.4, "slope_cm-1_per_GPa": 4.1, "kinetic_energy_and_motion": "O 86%; stretches V–O"}, {"frequency_cm-1": 503, "symmetry": "B3g", "allowed_in": "Raman", "gruneisen_parameter": -0.07, "slope_cm-1_per_GPa": -0.7, "kinetic_energy_and_motion": "O 98%"}, {"frequency_cm-1": 543, "symmetry": "Ag", "allowed_in": "Raman", "gruneisen_parameter": 0.12, "slope_cm-1_per_GPa": 1.4, "kinetic_energy_and_motion": "O 61%, V 39%"}, {"frequency_cm-1": 636, "symmetry": "B1u", "allowed_in": "infrared", "gruneisen_parameter": 0.07, "slope_cm-1_per_GPa": 1.0, "kinetic_energy_and_motion": "O 53%, V 47%"}, {"frequency_cm-1": 703, "symmetry": "B1g", "allowed_in": "Raman", "gruneisen_parameter": 0.15, "slope_cm-1_per_GPa": 2.2, "kinetic_energy_and_motion": "O 97%; stretches V–O"}, {"frequency_cm-1": 703, "symmetry": "B2g", "allowed_in": "Raman", "gruneisen_parameter": 0.14, "slope_cm-1_per_GPa": 2.1, "kinetic_energy_and_motion": "O 97%; stretches V–O"}, {"frequency_cm-1": 796, "symmetry": "B2u", "allowed_in": "infrared", "gruneisen_parameter": 0.38, "slope_cm-1_per_GPa": 6.3, "kinetic_energy_and_motion": "O 95%; stretches V–O"}, {"frequency_cm-1": 975, "symmetry": "B3g", "allowed_in": "Raman", "gruneisen_parameter": 0.42, "slope_cm-1_per_GPa": 8.4, "kinetic_energy_and_motion": "O 83%, V 17%; stretches V–O"}, {"frequency_cm-1": 1016, "symmetry": "B2u", "allowed_in": "infrared", "gruneisen_parameter": -0.38, "slope_cm-1_per_GPa": -8.0, "kinetic_energy_and_motion": "O 78%, V 22%; stretches V–O"}, {"frequency_cm-1": 1019, "symmetry": "B1u", "allowed_in": "infrared", "gruneisen_parameter": -0.41, "slope_cm-1_per_GPa": -8.7, "kinetic_energy_and_motion": "O 77%, V 23%; stretches V–O"}, {"frequency_cm-1": 1035, "symmetry": "B3g", "allowed_in": "Raman", "gruneisen_parameter": -0.39, "slope_cm-1_per_GPa": -8.5, "kinetic_energy_and_motion": "O 78%, V 22%; stretches V–O"}, {"frequency_cm-1": 1036, "symmetry": "Ag", "allowed_in": "Raman", "gruneisen_parameter": -0.47, "slope_cm-1_per_GPa": -10.0, "kinetic_energy_and_motion": "O 76%, V 24%; stretches V–O"}], "bulk_modulus_GPa": 48, "percent_change_of_axes_for_1_percent_of_volume": {"a": 0.06, "b": -0.09, "c": 1.03}}, "measured": ["The measured highest Raman-active phonon that isn't an LO mode is 994 cm⁻¹, by Raman spectroscopy, on a powder (Ruan et al., Nature Communications, 2022).", "A measured frequency includes anharmonicity, which a harmonic one leaves out, and a mode that the measurement doesn't see can lie higher.", "Measured: bulk modulus 50 GPa."], "ground_state": {"method": "r²SCAN+rVV10", "program": "dft", "energy_above_hull_meV_per_atom": 13, "magnetic_order": "none"}, "notes_on_the_results": {"notes": ["A separate calculation of its harmonic spectrum, by frozen waves, found no imaginary mode at its own wavevectors.", "The remaining notes are on the crystal's structure and ground state.", "The crystal lies 13 meV per atom above another structure of this formula, one from our own calculations in space group P4/n."]}, "run_times": {"this_property": ["r²SCAN+rVV10 relaxation in a fixed cell, 6 runs (14 atoms, 224 k-points): from 7 s (1 step) to 16 s (5 steps) on 16 vCPUs (AMD EPYC), summing to 67 s.", "r²SCAN+rVV10 finite-difference Γ-point phonons with their ground state, 3 runs (14 atoms, 100 k-points): 48 to 72 s each on 16 vCPUs (AMD EPYC), summing to 2.9 min.", "Together these used 64 vCPU-minutes."]}}